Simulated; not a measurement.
{"formula": "Li3AlH6", "space_group": "R-3", "property": "band gap", "method": {"name": "HSE06, without phonons or spin–orbit coupling, but for the values that name the coupling", "program": "dft"}, "notes": ["HSE06's band edges were sought on its k-mesh, at points where the ground state's bands lie at or near their edges, and where its own levels pointed to a narrower gap. So a place that symmetry doesn't fix is usually taken from those bands, and is only rough.", "Coordinates of k are in the reciprocal axes of the conventional cell."], "structure": {"cell": {"a": 7.984, "c": 9.411}, "sites": [["Li", "18f", 0.0431, 0.2685, 0.2078], ["Al", "3a", 0, 0, 0], ["Al", "3b", 0, 0, 0.5], ["H", "18f", 0.0227, 0.1828, 0.8883], ["H", "18f", 0.027, 0.195, 0.4003]], "relaxed_in": "r²SCAN", "starting_structure": "a measured one, of the deuterated compound, from the Crystallography Open Database"}, "values": {"band_gap_eV": 4.7, "gap_type": "indirect", "valence_top_at": "near k = (0.86, −0.85, 0.59)", "conduction_bottom_at": "near k = (0.35, −0.32, 0.74)", "least_direct_gap_eV": 4.92, "least_direct_gap_at": "near k = (0.42, −0.33, 0.8)", "band_gap_with_spin_orbit_eV": 4.67}, "ground_state": {"method": "r²SCAN", "program": "dft", "energy_above_hull_meV_per_atom": 0, "band_gap_eV": 4.22, "magnetic_order": "none"}, "notes_on_the_results": {"notes": ["The gap with spin–orbit coupling is HSE06's, less the 0.03 eV that the coupling takes from the gap in r²SCAN on this structure."], "on_the_method": {"known_error": "In our tests on crystals other than halides to which it gave 4 to 6 eV, HSE06 missed 14 measured band gaps by 0.4 eV on average, nearly always too narrow, and 28 edges of absorption by as much, either way."}}, "run_times": {"this_property": ["HSE06 single point with band energies (20 atoms, 32 k-points, bands at 3 k-points): 5 s on 16 vCPUs (AMD EPYC).", "r²SCAN+SOC single point with band energies (20 atoms, 54 k-points, with a search for the band edges over many further k-points): 4 s on 16 vCPUs (AMD EPYC).", "Together these used 2.4 vCPU-minutes.", "Of these, the runs added for a study of the band edges with spin–orbit coupling (methods run: r²SCAN+SOC) used 64 vCPU-seconds.", "A calculation may also rest on runs that weren't added for it."]}}